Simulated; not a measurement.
{"formula": "Ba2Ca(BO3)2", "space_group": "C2/m", "property": "point defect", "of": {"defect": "Si on B's site"}, "method": {"name": "r²SCAN supercell at one k-point, searched from several starting structures in PBEsol, corrected for its size, and set against HSE06's band edges", "program": "VASP 6.6.1, with our DFT code for the band edges and the permittivity, and pydefect 0.10.1 for the correction", "known_error": "Twenty donors' levels were 0.15 eV from measured ones on average, but the seven deeper than 0.1 eV were 0.4 off and the worst 1.4; formation energies were 0.5 eV off for Schottky and Frenkel pairs, nearly all in halides, and a like calculation of neutral oxygen vacancies was 0.8 eV off."}, "notes": ["Charges from +1 to −1 were calculated, in a supercell of 66 atoms whose images lie 9.7 Å apart. There, at one mean-value k-point, away from Γ, VASP relaxed nine defect structures with PBEsol, and then, with r²SCAN, the best at each charge that the defect held. A relaxation stops, often at its first step in the second functional, once it is predicted to gain under 4 meV more in the first or 8 meV in the second, and that gain is counted. One that runs out of steps may have up to 50 meV left. The size correction (after Kumagai and Oba) uses a static permittivity of 10.9 to 13.0 by axis.", "The remaining notes are on the crystal's structure and ground state.", "The gap in r²SCAN is typically 20 to 30% too narrow, by our tests."], "caution": "Some of these results are doubtful; see the notes after them.", "structure": {"cell": {"a": 9.674, "b": 5.446, "c": 6.64, "beta": 119.52}, "sites": [["Ba", "4i", 0.2115, 0, 0.6843], ["Ca", "2a", 0, 0, 0], ["B", "4i", 0.4371, 0, 0.2449], ["O", "4i", 0.2771, 0, 0.1763], ["O", "8j", 0.0176, 0.2805, 0.2733]], "relaxed_in": "r²SCAN", "starting_structure": "a measured one from the Crystallography Open Database"}, "values": {"host_band_gap_eV": 5.9, "stable_charges": [1, 0, -1], "transition_levels": [{"charges": "+1/0", "above_valence_band_eV": 3.59, "below_conduction_band_eV": 2.31}, {"charges": "0/-1", "above_valence_band_eV": 3.8, "below_conduction_band_eV": 2.1}], "formation_energy_with_fermi_level_at_valence_band_top_eV": {"+1": -1.34, "0": 2.25, "-1": 6.05}, "formation_energy_with_fermi_level_in_mid_gap_eV": 1.61, "growth_for_these_energies": {"favours_the_defect": "most", "chemical_potentials_from_elements_at_0_K_eV": {"Si": -0.61, "B": -0.22}, "in_equilibrium_with": ["solid Ca₃(BO₃)₂ from the Materials Project", "solid BaB₆ from the Materials Project", "solid BaSiO₃ from the Materials Project", "solid Ba₃CaSi₂O₈ from Alexandria"]}, "unpaired_electrons": {"+1": 0, "0": 1, "-1": 0}, "capture_of_a_carrier": {"charge_before": 0, "captures": "hole", "zero_phonon_line_eV": 3.59, "relaxation_energy_eV": 1.71, "mean_phonon_energy_meV": 80, "huang_rhys_factor": 21.3, "classical_barrier_to_nonradiative_capture_eV": 0.52, "emission_peak_if_radiative_eV": 1.88, "emission_width_at_300_K_eV": 0.91}}, "ground_state": {"method": "r²SCAN", "program": "our DFT code", "energy_above_hull_meV_per_atom": 0, "magnetic_order": "none"}, "notes_on_the_results": {"notes": ["Aligned by the mean electrostatic potential, HSE06's valence-band top lies 0.82 eV below r²SCAN's, and its conduction-band bottom 0.34 eV above r²SCAN's, whose gap is 4.73 eV with the supercell's settings. Unless it is said below, a deep level stays put while those edges move, so its depth changes by that edge's shift.", "At a charge of +1, it has 3 O at 1.57 Å, where B had 3 O at 1.39 Å, and lies 0.3 Å off the site. At a charge of 0, with one unpaired electron and 53% of the atoms' spin on one Si and two O, it has 3 O at 1.61 Å, where B had 3 O at 1.39 Å, and lies 0.5 Å off the site. At a charge of −1, it has 3 O at 1.65 Å, where B had 3 O at 1.39 Å, and lies 0.5 Å off the site.", "At a charge of 0 the defect can capture a hole from the valence-band top, which frees 3.59 eV. The atoms then move, by 3.3 amu^½ Å in mass-weighted distance, and give 1.71 eV to phonons, so the emission peaks at 1.88 eV. Of that relaxation, 0.39 eV is the correction for the cell's size, mostly for the ions' polarisation beyond it. The motion and its forces are only those within the cell. By the forces that set off that motion, the phonons' mean energy is 80 meV, and so the Huang–Rhys factor is 21. That makes the band 0.87 eV wide at half its height in the cold, and 0.91 eV at 300 K. The two states' parabolas cross 0.52 eV up, which is the classical barrier to capture without light. Any error in HSE06's gap passes into these energies. Stiff modes rule the phonons' mean energy, so the Huang–Rhys factor is a lower bound. The hole is taken from its band's edge, though by this method it first traps itself in this crystal, by 0.69 eV, which would lower the zero-phonon line by as much. In our tests in GaN, this method's emission peaks were 0.15 to 0.9 eV too low.", "O₂ is taken as no richer than at 1000 K and 1 bar, and all else is at 0 K. With the Fermi level less than 1.34 eV above the valence-band top its energy is below zero, so it would form until it had pushed the Fermi level back.", "The charge 0 is stable by only 0.11 eV, which is within this method's error, so it may not be stable at all. Only the nearest neighbours are listed, so longer bonds may be left out. HSE06 often makes so wide a gap too narrow, by a few tenths of an eV or, in the widest, by over 2 eV, so levels may lie further from one edge or both than is given, and one just inside the true gap may be missed. The edges' error also passes into the formation energies of charged states, and of those with a shallow or localised carrier."]}, "run_times": {"this_property": ["Our DFT code, r²SCAN single point (11 atoms, 60 k-points): 13 s on 4 vCPUs (AMD EPYC).", "Our DFT code, HSE06 single point (11 atoms, 36 k-points): 19 s on 16 vCPUs (AMD EPYC).", "Our DFT code, r²SCAN single point with band energies (11 atoms, 135 k-points, bands at 4 k-points): 17 s on 4 vCPUs (AMD EPYC).", "Our DFT code, r²SCAN DFPT Γ-point phonons, permittivity and Born charges with their ground state (11 atoms, 60 k-points, further k-points of its own for the field's response): 18 s on 16 vCPUs (AMD EPYC).", "pydefect, finite-size charge corrections, 10 runs: 2 to 4 s each on 4 vCPUs (AMD EPYC), summing to 27 s.", "Its runs, timed or not, include those on the perfect crystal, and any on an element, but not those behind its hull of competing phases."]}}